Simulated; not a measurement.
{"formula": "Y4CuGa3", "space_group": "P4/mmm", "property": "electric field gradients and quadrupole couplings", "method": {"name": "r²SCAN", "program": "dft", "known_error": "In our tests on 74 crystals, 83 quadrupole couplings of various elements lay typically 10% from the measured ones, and within 25% four times in five, though small ones can be far off."}, "notes": ["The gradients are for atoms at rest. Vzz is the tensor's principal value of largest size. A coupling is the size of eQVzz/h, for the isotope's tabulated quadrupole moment Q (Stone, IAEA, INDC(NDS)-0833, 2021). A site's number counts its element's sites in the structure's order."], "caution": "Some of these results are doubtful; see the notes after them.", "values": {"sites": {"Y": {"Vzz_1e21_V_per_m2": 0.27, "asymmetry": 0.97}, "Cu": {"Vzz_1e21_V_per_m2": -0.11, "asymmetry": 0.0, "Vzz_axis": "along c", "isotope": "63Cu", "quadrupole_coupling_size_MHz": 0.605, "highest_NQR_line_MHz": 0.302}, "Ga1": {"Vzz_1e21_V_per_m2": -4.0, "asymmetry": 0.0, "isotope": "69Ga", "quadrupole_coupling_size_MHz": 16.6, "highest_NQR_line_MHz": 8.28}, "Ga2": {"Vzz_1e21_V_per_m2": 3.04, "asymmetry": 0.0, "isotope": "69Ga", "quadrupole_coupling_size_MHz": 12.6, "highest_NQR_line_MHz": 6.28}, "Ga3": {"Vzz_1e21_V_per_m2": -1.5, "asymmetry": 0.0, "isotope": "69Ga", "quadrupole_coupling_size_MHz": 6.19, "highest_NQR_line_MHz": 3.09}}}, "structure": {"cell": {"a": 5, "c": 7.144}, "sites": [["Y", "4i", 0, 0.5, 0.2465], ["Cu", "1a", 0, 0, 0], ["Ga", "1b", 0, 0, 0.5], ["Ga", "1c", 0.5, 0.5, 0], ["Ga", "1d", 0.5, 0.5, 0.5]], "relaxed_in": "r²SCAN", "starting_structure": "a calculated one from the Alexandria database"}, "ground_state": {"method": "r²SCAN", "program": "dft", "energy_above_hull_meV_per_atom": 81, "magnetic_order": "none"}, "notes_on_the_results": {"notes": ["At Cu, a coarser mesh of k-points changes the gradient by 26%.", "By Löwdin's projections, Cu's d orbitals hold 9.73 electrons, and dxy + dx²−y² − (dxz + dyz)/2 − dz² is −0.01, with z along the axis of Vzz. These counts move charge from anions to cations, so they compare only between sites with like neighbours, and to about 0.03 electron. A positive imbalance makes Vzz more positive, but uneven p orbitals, which aren't counted, often outweigh it.", "At Y, Ga1, Ga2 and Ga3, a coarser mesh of k-points may change the gradient by up to a quarter, or by 0.04 × 10²¹ V/m² where it is small.", "Where the asymmetry is near 1, Vzz's sign and axis say little."]}, "run_times": {"this_property": ["r²SCAN single point with electric field gradients (8 atoms, 2,048 k-points): 15 s on 16 vCPUs (AMD EPYC).", "r²SCAN single point with electric field gradients (8 atoms, 972 k-points): 29 s on 4 vCPUs (AMD EPYC).", "r²SCAN single point (8 atoms, 490 k-points): 23 s on 4 vCPUs (AMD EPYC).", "Together these used 7.5 vCPU-minutes."]}}